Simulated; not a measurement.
{"material": "amorphous Zr₉₅Al₅ oxynitride with 18% N", "family": "amorphous high-κ oxides", "design": {"base": "Zr", "second": "Al", "second_percent": 5, "third": null, "third_percent": 0, "fourth": null, "fourth_percent": 0, "nitrogen": 18}, "nominal_atomic_percent": {"Al": 1.78, "N": 11.6, "O": 52.84, "Zr": 33.78}, "method": "The learned potential PET-MAD-S 1.6 cooled 6 melts of about 102 atoms (starting temperature 3800 to 4200 K) at 83 to 250 K/ps, with its pressure corrected to DFT's, to 45% of their starting temperature, and then to 300 K in a few ps. r²SCAN+rVV10 then relaxed each glass's atoms and volume at 0 K. Springs kept the hot anions from pairing. So fast a quench leaves more disorder than a real glass has, and the composition may really crystallise or unmix. VASP then calculated the cells in r²SCAN+rVV10 at one k-point, without spin. A cell counts as relaxed if no force is over 0.15 eV/Å. A learned potential proposes how the ions follow a strain or a field, and directions in which it slides are pinned. That can leave one cell's modulus a fifth too high. The moduli are Voigt's averages, an upper bound. Neighbours are counted within 1.32 times the cation's usual distance to its three nearest anions, and their means are over the cations. The mean bond length averages each kind of bond's median. The formation energy is from the elements' crystals and molecules, whose runs had their own cutoff and k-meshes, with no correction. The electrons' responses are plain r²SCAN's. The spectrum is of independent electrons on a finer mesh, with the empty bands raised by HSE06's shift. Tauc's line is fitted where α is 30,000 to 200,000 per cm, and no gap is given where it ends well below the cells' lowest transitions. The index is at 633 nm, from ε∞ in a finite field, with that spectrum's dispersion.", "check_against_measurements": {"summary": "Against measurements on dense films and bulk glasses of oxides and oxynitrides, this method's mean error, and its root-mean-square error in a change, were: density 1% low and 5% (45 cases); Young's modulus 18% low and 21% (29 cases); index 1% high and 3% (34 cases); dielectric constant κ 3% low and 37% (76 cases); Tauc gap 13% low and 23% (31 cases, and 1 with no value). Over amorphous materials of all sorts, they were 1% high and 2% for 50 bond lengths, and 1% high and 13% for 53 coordination numbers. No formation energy or thermal conductivity was compared.", "properties": {"density": {"bar": "met", "least_change_taken_as_resolved": "12%"}, "Young's modulus": {"bar": "missed, with an error in a change of 21% (23% among films), against a bar of 11% and 64% for predicting no change", "least_change_taken_as_resolved": "26%"}, "refractive index": {"bar": "missed, with an error in a change of 4.1% among films, against a bar of 3.5% and 19% for predicting no change", "least_change_taken_as_resolved": "7%"}, "dielectric constant κ": {"bar": "missed, with an error in a change of 37% (45% among films), against a bar of 15% and 90% for predicting no change", "least_change_taken_as_resolved": "57%"}, "Tauc gap": {"bar": "missed, with an error in a change of 23%, against a bar of 9% and 39% for predicting no change", "least_change_taken_as_resolved": "26%"}, "mean bond length": {"bar": "missed, with an error in a change of 2.7% among films, against a bar of 2% and 22% for predicting no change", "least_change_taken_as_resolved": "4%"}, "mean coordination number": {"bar": "missed, with an error in a change of 13% (15% among films), against a bar of 10% and 69% for predicting no change", "least_change_taken_as_resolved": "17%"}}}, "known_limit": "In the comparison with measurements, five of nine films with much La or Zr had a calculated κ of 1.6 to 1.8 times the measured one, though two of LaLuO₃ had a third too little. So a rise in κ that comes from adding either may not be real.", "density_g_per_cm3": {"mean": 5.516, "standard_error": 0.051, "cells": 6}, "youngs_modulus_gpa": {"mean": 144.644, "standard_error": 5.176, "cells": 6}, "refractive_index": {"mean": 2.355, "standard_error": 0.013, "cells": 4}, "static_dielectric_constant": {"mean": 26.893, "standard_error": 0.787, "cells": 4}, "tauc_gap_ev": {"mean": 3.654, "standard_error": 0.068, "cells": 4}, "mean_coordination": {"mean": 6.355, "standard_error": 0.079, "cells": 6}, "mean_bond_length_angstrom": {"mean": 2.135, "standard_error": 0.005, "cells": 6}, "formation_energy_ev_per_atom": {"mean": -3.243, "standard_error": 0.008, "cells": 6}, "reuss_lower_bound_on_youngs_modulus_gpa": 130.301, "neighbours": {"Al": {"N": {"number": 0.727, "median_distance_angstrom": 1.95}, "O": {"number": 4.091, "median_distance_angstrom": 1.84}}, "N": {"Al": {"number": 0.113, "median_distance_angstrom": 1.95}, "Zr": {"number": 3.803, "median_distance_angstrom": 2.162}}, "O": {"Al": {"number": 0.14, "median_distance_angstrom": 1.84}, "Zr": {"number": 3.28, "median_distance_angstrom": 2.142}}, "Zr": {"N": {"number": 1.311, "median_distance_angstrom": 2.162}, "O": {"number": 5.126, "median_distance_angstrom": 2.142}}}, "spectrum": {"note": "Near and below the gap it includes the defect states that so fast a quench leaves.", "photon_energy_ev": [2.7, 3.2, 3.7, 4.2, 4.7, 5.2, 5.7, 6.2, 6.7], "epsilon_2": [0.0, 0.0, 0.083, 0.516, 1.564, 2.774, 3.863, 4.932, 5.654]}, "notes_on_the_results": {"remarks": ["1 of the 6 melts showed Bragg peaks at first, and ended amorphous only when cooled again, faster.", "HSE06's highest filled and lowest empty levels at Γ, which may be a defect's, lie 3.47, 3.69, 3.80, 3.57 eV apart in the cells. It puts the six levels on each side of the gap 0.91 eV further apart, on average, than r²SCAN does.", "Tauc's line is fitted to the cells' mean r²SCAN spectrum of independent electrons, raised by that much, where α is 30,000 to 200,000 cm⁻¹. α first reaches 10,000 cm⁻¹ at 3.80 eV and 100,000 cm⁻¹ at 4.60 eV.", "The cells' own indices are 2.325, 2.349, 2.361, 2.386, and those cells' mean density is 5.544 g/cm³."]}, "run_times": ["melt and quench on the learned potential PET-MAD-S 1.6 (with VASP's single points, to correct its pressure), 6 runs (99 to 104 atoms): 9,101 to 13,857 s each on 4 vCPUs (AMD EPYC).", "r²SCAN+rVV10 relaxation in VASP, 6 runs (99 to 104 atoms): 445 to 602 s each on 16 vCPUs (AMD EPYC, Intel Xeon).", "r²SCAN response to a field in VASP, 4 runs (99 to 104 atoms): 1,074 to 2,718 s each on 16 vCPUs (AMD EPYC, Intel Xeon).", "r²SCAN+rVV10 force constants in VASP, 4 runs (99 to 104 atoms): 508 to 904 s each on 16 vCPUs (AMD EPYC).", "r²SCAN+rVV10 elastic constants in VASP, 6 runs (99 to 104 atoms): 858 to 1,562 s each on 16 vCPUs (AMD EPYC, Intel Xeon).", "HSE06 levels in VASP, 4 runs (99 to 104 atoms): 212 to 371 s each on 16 vCPUs (AMD EPYC, Intel Xeon).", "r²SCAN optical spectrum in VASP, 4 runs (99 to 104 atoms): 671 to 795 s each on 16 vCPUs (AMD EPYC, Intel Xeon)."]}